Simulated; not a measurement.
{"series": "AlFI2* → AlFI* + I*, on the clean faces of conductors", "what_changes": "the face", "about": "These values are gathered from the members' own records, and the series may have further members that aren't given here. A pair of members is compared in the methods that have both. The methods disagree on it if two put it in opposite orders, each by more than any stated margin, and it's otherwise too close to tell if one is within that margin. Signs are counted likewise. A percentage is null where the mean size is within the margin. Agreement between methods doesn't show that they're right.", "quantities": [{"quantity": "the reaction's energy, in eV", "methods_and_checks": ["Plane-wave PAW DFT. rev-vdW-DF2 made the structures and vibrations, from starts that learned potentials proposed, and r²SCAN+rVV10, optB88-vdW and RPBE are single points on those structures. optB88-vdW is close kin to rev-vdW-DF2, so their agreement shows little, and RPBE has no dispersion, so it binds large fragments too weakly. A star marks what is adsorbed. Each fragment is alone in its cell on a clean face, where a film that grows is crowded and rough. Energies are electronic, with no zero-point energy unless they say so. Against 9 binding energies of H, O and small molecules on Ru, Rh and Ir, derived from measurements, the mean absolute error was 0.33 eV (29% of the mean size) in rev-vdW-DF2, 0.49 (43%) in r²SCAN+rVV10, 0.33 (29%) in optB88-vdW and 0.29 (25%) in RPBE. In rev-vdW-DF2, all of them were too strong. RPBE's error is mostly that of NH₃ and two alkanes, which it binds too weakly or not at all. In rev-vdW-DF2, 7 differences between them of over 0.2 eV (0.61 on average) were 25% off, and 100% had the right sign. So rev-vdW-DF2 missed our pass mark (0.2 eV and 25%, with differences under 50% off and 85% right in sign). Trends between faces are barely tested. No measured case had a halogen, a precursor or a large ligand, or was on Mo or a compound. In all 26 whole reactions that were checked against tabulated enthalpies (of metal halides, carbonyls and RuO₄), all four methods put the way from the gaseous precursor to the film too far uphill, by a mean 1.6 to 1.9 eV a molecule (47% to 57% of the mean size). Their spread doesn't show this error, and how it's shared among the steps is unknown."], "members": [{"member": "Al₃Ta(110)", "rev-vdW-DF2": 0.48, "r²SCAN+rVV10": 0.55, "optB88-vdW": 0.47, "RPBE": 0.36}, {"member": "Al₃Ti(110)", "rev-vdW-DF2": 0.17, "optB88-vdW": 0.17, "RPBE": 0.07}, {"member": "CoAl(110)", "note": "AlFI* is 0.50 eV higher in rev-vdW-DF2 in the lowest pose found with no bond past the usual limit.", "rev-vdW-DF2": -0.43, "r²SCAN+rVV10": -0.51, "optB88-vdW": -0.43, "RPBE": -0.49}, {"member": "D0₂₃-ZrAl₃(110)", "rev-vdW-DF2": 0.02, "r²SCAN+rVV10": 0.05, "optB88-vdW": 0.03, "RPBE": -0.08}, {"member": "IrAl(110)", "rev-vdW-DF2": -0.02, "r²SCAN+rVV10": -0.05, "optB88-vdW": 0.05, "RPBE": -0.02}, {"member": "NiAl(100)", "rev-vdW-DF2": -0.16, "r²SCAN+rVV10": -0.16, "optB88-vdW": -0.14, "RPBE": -0.22}, {"member": "NiAl(110)", "note": "AlFI2* is 0.17 eV higher in rev-vdW-DF2 in the lowest pose found with no bond past the usual limit.", "rev-vdW-DF2": -0.06, "r²SCAN+rVV10": -0.07, "optB88-vdW": -0.06, "RPBE": -0.14}, {"member": "Ni₂Al₃(10-11)", "rev-vdW-DF2": -0.06, "r²SCAN+rVV10": 0.01, "optB88-vdW": -0.05, "RPBE": -0.18}, {"member": "RhAl(110)", "note": "AlFI2* is 0.54 eV higher in rev-vdW-DF2 in the lowest pose found with no bond past the usual limit. AlFI* has a pose 0.37 eV lower in rev-vdW-DF2 that counts as broken, though its Al–I distance is only 3.50 Å, so its energy depends on where a bond is taken to end.", "rev-vdW-DF2": -0.03, "r²SCAN+rVV10": -0.02, "optB88-vdW": -0.07, "RPBE": -0.17}, {"member": "γ-TiAl(110)", "rev-vdW-DF2": 0.15, "r²SCAN+rVV10": 0.2, "optB88-vdW": 0.15, "RPBE": 0.09}]}, {"quantity": "the barrier, as the rise from the reactants to the highest of them, the top and the products, in eV", "methods_and_checks": ["Plane-wave PAW DFT. rev-vdW-DF2 made the structures and vibrations, from starts that learned potentials proposed, and r²SCAN+rVV10, optB88-vdW and RPBE are single points on those structures. optB88-vdW is close kin to rev-vdW-DF2, so their agreement shows little, and RPBE has no dispersion, so it binds large fragments too weakly. A star marks what is adsorbed. Each fragment is alone in its cell on a clean face, where a film that grows is crowded and rough. Energies are electronic, with no zero-point energy unless they say so. Against 15 barriers of small molecules on Ru, Rh, Ir and NiAl, derived from measurements (three are those of functionals that match molecular beams, one of them RPBE), the mean absolute error was 0.41 eV (46% of the mean size) in rev-vdW-DF2, 0.50 (55%) in r²SCAN+rVV10, 0.35 (39%) in optB88-vdW and 0.16 (18%) in RPBE. On average rev-vdW-DF2 put the 7 from the gas 0.56 eV (77%) too low, the 5 splittings on the surface 0.29 eV (31%) too low and the 3 recombinations 0.28 eV (22%) too high. In rev-vdW-DF2, 29 differences between them of over 0.2 eV (0.87 on average) were 58% off, and 86% had the right sign. So rev-vdW-DF2 missed our pass mark (0.2 eV and 25%, with differences under 50% off and 85% right in sign). RPBE met it. Trends between faces are barely tested. No measured case had a halogen, a precursor or a large ligand, or was on Mo or a silicide. In all 26 whole reactions that were checked against tabulated enthalpies (of metal halides, carbonyls and RuO₄), all four methods put the way from the gaseous precursor to the film too far uphill, by a mean 1.6 to 1.9 eV a molecule (47% to 57% of the mean size). Their spread doesn't show this error, and how it's shared among the steps is unknown."], "members": [{"member": "Al₃Ta(110)", "rev-vdW-DF2": 0.48, "r²SCAN+rVV10": 0.56, "optB88-vdW": 0.48, "RPBE": 0.49}, {"member": "Al₃Ti(110)", "rev-vdW-DF2": 0.18, "r²SCAN+rVV10": 0.21, "optB88-vdW": 0.18, "RPBE": 0.16}, {"member": "CoAl(110)", "note": "AlFI* is 0.50 eV higher in rev-vdW-DF2 in the lowest pose found with no bond past the usual limit.", "rev-vdW-DF2": 0.17, "r²SCAN+rVV10": 0.24, "optB88-vdW": 0.12, "RPBE": 0.14}, {"member": "D0₂₃-ZrAl₃(110)", "rev-vdW-DF2": 0.09, "r²SCAN+rVV10": 0.1, "optB88-vdW": 0.09, "RPBE": 0.08}, {"member": "IrAl(110)", "rev-vdW-DF2": 0.03, "r²SCAN+rVV10": 0.01, "optB88-vdW": 0.05, "RPBE": 0.06}, {"member": "NiAl(100)", "note": "On the lowest proposed path DFT found no saddle, and its start relaxed straight to the products.", "rev-vdW-DF2": 0.0, "r²SCAN+rVV10": 0.0, "optB88-vdW": 0.0, "RPBE": 0.0}, {"member": "NiAl(110)", "note": "The Al–I distance is already 3.38 Å in the minimum before this saddle, as such a bond is stretched in the reactant too. AlFI2* is 0.17 eV higher in rev-vdW-DF2 in the lowest pose found with no bond past the usual limit.", "rev-vdW-DF2": 0.14, "r²SCAN+rVV10": 0.22, "optB88-vdW": 0.1, "RPBE": 0.08}, {"member": "Ni₂Al₃(10-11)", "rev-vdW-DF2": 0.34, "r²SCAN+rVV10": 0.27, "optB88-vdW": 0.35, "RPBE": 0.33}, {"member": "RhAl(110)", "note": "The Al–I distance is already 3.41 Å in the minimum before this saddle, as such a bond is stretched in the reactant too. AlFI2* is 0.54 eV higher in rev-vdW-DF2 in the lowest pose found with no bond past the usual limit. AlFI* has a pose 0.37 eV lower in rev-vdW-DF2 that counts as broken, though its Al–I distance is only 3.50 Å, so its energy depends on where a bond is taken to end.", "r²SCAN+rVV10": 0.25, "optB88-vdW": 0.16, "RPBE": 0.14}, {"member": "γ-TiAl(110)", "rev-vdW-DF2": 0.16, "r²SCAN+rVV10": 0.21, "optB88-vdW": 0.16, "RPBE": 0.17}]}]}